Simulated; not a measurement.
{"formula": "La6PtSb2", "space_group": "P-62m", "property": "magnetic ground state among collinear orders", "method": {"name": "r²SCAN+rVV10", "program": "dft", "known_error": "On metals with no moment on V to Ni or in an f shell in our tests, it told rightly whether a magnet has a net moment or is an antiferromagnet in 4 of 7, gave moments to 7 of 18 that have no magnetic order, and made weak magnets' moments several times too large. Its competing phases and elements may have used any of our builds. Put on one zero, their energies agreed within 0.13 meV per atom in nine of ten, but about one magnetic run in fifty ended in another state."}, "notes": ["The moments are spins alone, and a site's is that within a sphere whose radius is about 0.4 of its atom's shortest bond.", "A label such as La1 counts that element's sites, in the structure's order.", "The values with spin–orbit coupling rest on a further run, with no atom moved and the spins started along c. All the others leave it out.", "r²SCAN+rVV10 can give a metal moments that are too large, or that the real one lacks, and can choose the wrong order."], "caution": "Some of these results are doubtful; see the notes after them.", "structure": {"cell": {"a": 8.761, "c": 4.232}, "sites": [["La", "3f", 0.4118, 0, 0], ["La", "3g", 0.7559, 0, 0.5], ["Pt", "1a", 0, 0, 0], ["Sb", "2d", "1/3", "2/3", 0.5]], "relaxed_in": "r²SCAN+rVV10", "starting_structure": "a calculated one from the Alexandria database"}, "values": {"magnetic_order": "ferrimagnetic", "kind_of_order_is_decided_in_this_method": true, "net_moment_μB_per_formula_unit": 0.89, "magnetisation_T": 0.037, "site_moments_μB": {"La1": [0.21, -0.17], "La2": [0.15, -0.02]}, "spin_polarisation_at_fermi_level_percent": -18, "with_spin_orbit": {"sizes_of_spin_moments_μB": {"La": {"from": 0.02, "to": 0.2}}, "net_spin_moment_μB_per_formula_unit": 0.81}, "without_it_on_the_same_k_points": {"sizes_of_spin_moments_μB": {"La": {"from": 0.02, "to": 0.19}}, "net_spin_moment_μB_per_formula_unit": 0.77}, "list_of_orders": [{"order": "the ground state's order (spins opposed in all of the La1–La2 pairs at 3.69 Å and 2/3 of the La1–La1 pairs at 4.56 Å)", "energy_meV_per_magnetic_atom": -10.3}, {"order": "parallel spins (0.3 μB on only half of the La)", "energy_meV_per_magnetic_atom": 0}, {"order": "spins opposed in all of the La1–La2 pairs at 3.69 Å and all of the La1–La1 pairs at 4.56 Å (0.2 μB on only 1/3 of the La)", "energy_meV_per_magnetic_atom": 1.6}]}, "ground_state": {"method": "r²SCAN+rVV10", "program": "dft", "energy_above_hull_meV_per_atom": 36}, "notes_on_the_results": {"notes": ["By their coarse meshes of k-points, the list's energies can be several meV off.", "The polarisation is averaged over about 0.1 eV, and is negative since it favours the minority spin.", "Spins are opposed in all of the La1–La2 pairs at 3.68 Å and in none at 3.79 Å.", "This is the lowest state found from seven collinear starts. The list's distances and energies, per magnetic atom, are from rougher runs with fewer k-points, on the structure relaxed from parallel spins. With the two compared states relaxed and with the full k-points, this state lies 15.2 meV per magnetic atom below parallel spins. The list leaves out the state without moments, which lies at +31. The atoms that count as magnetic here are 2/3 of the La.", "In its magnetic order, a distortion shifts atoms by up to 0.02 Å, which is averaged out in the structure that is given."]}}